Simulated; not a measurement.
{"formula": "Na3Cr3VO8", "space_group": "C2", "property": "effective masses", "method": {"name": "r²SCAN+U without spin–orbit coupling or phonons, as the bare bands' conductivity masses, averaged over each edge's carriers at 300 K", "program": "The DFT code and BoltzTraP2 26.3.1"}, "notes": ["A carrier's mass is the harmonic mean over directions.", "The distance to the next band is the least at one k-point, among the states within 0.1 eV of the edge.", "The moments are held in their order, which a real crystal may have lost at 300 K. Another order, even of nearly the same energy, can halve or double a heavy mass.", "Values are capped at 50 mₑ. A heavier mass is only rough, and the interpolation's noise can make it far too light.", "These masses can depend strongly on the U, and with the same U two codes differed by a quarter in one of our tests. Real carriers in such a crystal may hop as small polarons, which are left out.", "The remaining notes are on the crystal's structure and ground state.", "In our tests on oxides, the gap in r²SCAN with a U missed measured ones by 0.5 eV on average, and was about as often too wide as too narrow.", "r²SCAN+U can choose the wrong magnetic order, or give one to a crystal that really has none.", "With a U, an order of the d orbitals can distort a crystal far more than it really does."], "caution": "Some of these results are doubtful; see the notes after them.", "structure": {"cell": {"a": 10.238, "b": 5.882, "c": 6.38, "beta": 122.26}, "sites": [["Na", "2a", 0, 0, 0], ["Na", "4c", 0.2498, 0.2476, 0.9997], ["Cr", "2b", 0, 0.5004, 0.5], ["Cr", "4c", 0.249, 0.746, 0.4988], ["V", "2b", 0, 0.9996, 0.5], ["O", "4c", 0.0171, 0.7586, 0.3103], ["O", "4c", 0.0183, 0.2415, 0.3126], ["O", "4c", 0.2272, 0.9964, 0.6926], ["O", "4c", 0.2317, 0.4964, 0.6967]], "relaxed_in": "r²SCAN+U (U = 1 eV on Cr and 1 eV on V)", "starting_structure": "a calculated one from the Alexandria database"}, "values": {"electron_mass_mₑ": 4.8, "electron_masses_by_direction_mₑ": {"along b": 2.0, "at 2° from c": 9.7, "at 2° from the normal to the bc plane": "over 50"}, "electron_density_of_states_mass_mₑ": 6.2, "effective_density_of_conduction_states_at_300_K_per_cm3": 3.9e+20, "distance_to_the_next_conduction_band_of_its_spin_eV": 0.02, "hole_mass_mₑ": 14, "hole_masses_by_direction_mₑ": {"along b": 5.5, "along [10−1]": 35, "at 22° from the normal to the ab plane": "over 50"}, "hole_density_of_states_mass_mₑ": 9.6, "effective_density_of_valence_states_at_300_K_per_cm3": 7.5e+20, "distance_to_the_next_valence_band_of_its_spin_eV": 0.33}, "ground_state": {"method": "r²SCAN+U", "program": "dft", "energy_above_hull_meV_per_atom": 23, "magnetic_order": "antiferromagnetic", "kind_of_order_is_decided_in_this_method": false}, "notes_on_the_results": {"notes": ["Electrons: 1.96 mₑ along b, 9.66 at 2° from c and 170 at 2° from the normal to the bc plane, with a harmonic mean of 4.84. Their density-of-states mass, with all bands and valleys, is 6.21 mₑ. At the edge's own wavevector, the next band of its spin lies 0.11 eV higher. Among the states within 0.1 eV of the edge, that vertical distance falls to about 0.02 eV.", "Holes: 5.48 mₑ along b, 34.9 along [10−1] and 110 at 22° from the normal to the ab plane, with a harmonic mean of 13.6. Their density-of-states mass, with all bands and valleys, is 9.59 mₑ. At the edge's own wavevector, the next band of its spin lies 0.40 eV lower. Among the states within 0.1 eV of the edge, that vertical distance falls to about 0.33 eV.", "The gap of these bands, 1.28 eV, is well under HSE06's, 2.85, but HSE06 can overstate the gaps of such compounds, so either may be the nearer.", "The magnetic cell is twice as large as the crystal's primitive cell. That folds the bands, so the next band can be the same one, brought from another wavevector.", "The remaining notes are on the crystal's structure and ground state.", "The crystal's structure is within 0.1 Å of space group R-3m.", "The crystal's relaxation began in space group R-3m with 15 atoms in the primitive cell, and didn't keep that symmetry.", "The magnetic order is undecided, since the lowest states are too close to rank with confidence."], "on_the_method": {"known_error": "We have no test on magnets or on bands as narrow as its electrons' and holes', whose masses depend strongly on the functional and the U, and whose real carriers often hop as small polarons."}}, "run_times": {"this_property": ["r²SCAN+U single point with band energies, 5 runs (30 atoms, 144 k-points, spin-polarised): from 55 s (bands at 21 k-points) to 6.6 min (bands at 320 k-points) on 16 vCPUs, summing to 16 min.", "BoltzTraP2, band interpolation and Boltzmann transport (30 atoms, 12 bands, 327 irreducible k-points): 6 s on 4 vCPUs (AMD EPYC).", "Together these used 4.3 vCPU-hours."]}}